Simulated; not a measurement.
{"material": "amorphous SiO₂/largely crystalline HfO₂ with an oxide layer of 75% Ga and 25% Sm", "family": "dipole layers between amorphous silica and largely crystalline hafnia", "design": {"dopant": "Ga", "codopant": "Sm", "share": 25}, "added_cations_1e14_per_cm2": {"Ga": 5.44, "Sm": 1.81}, "method": "Learned potentials made this structure. NEP89 quenched the two films, and PET-MAD relaxed them, and then, with every mass set to 25 u, melted the middle of the stack at 5000 K, held it at 3200 K for 4.5 ps, cooled it to 1400 K in 9 ps and then to 100 K, and relaxed it. r²SCAN in our DFT code at 500 eV (PAW, Γ point, dipole correction) then relaxed it for up to 12 steps, towards 0.12 eV/Å. Atoms tagged 0 stayed where the potentials put them, and those tagged 2 moved as one body. The undoped stacks' and crystalline oxides' values were calculated beforehand in our DFT code, with the same PAW files. A threshold shift is the vacuum step of a blank, which is the same stack with a layer of HfO₂, less this stack's. The learned potential is poor for open 4f shells, so it melted Y in place of Sm, and only the DFT relaxation tells the two apart. There Sm is trivalent, with its 4f electrons held in the core, so their levels are left out of the gap.", "check_against_measurements": "This method missed its check: for six elements, differences between mean shifts were 0.32 V off, where 0.25 was allowed and predicting no change gives 0.44. That supports a large change's direction, and not its size. The other quantities are unchecked. No measured shift was compared for Ga. No measured shift was compared for Sm.", "limits": "There is no silicon channel, gate metal or fixed charge, and the layer was put at the interface by hand. The potentials have no explicit long-range electrostatics. PET-MAD's energies favour large dipoles more than r²SCAN's do, so it probably exaggerates differences between layers. The slab's free faces can set its gap. The melt's height is fixed by an assumed volume for each oxide, which the added thickness mostly repeats.", "note": "This is one small glass. Its step scatters from glass to glass by 0.6 to 1.2 V, depending on the layer, so only the mean of many is a prediction. A state's shares are as our DFT code divides it among the atoms, and another division would give other shares.", "caution": "Some of these results are doubtful; see the notes after them.", "zero_of_the_shifts": "The blank only adds HfO₂ to HfO₂, which should shift nothing, yet its vacuum step lies 0.26 ± 0.05 V from that of the stack with no layer, for an unknown cause. So the zero of these shifts is unsure by about that much, and those from the blank were mostly more negative than the measured ones. This layer's mean shift is negative from the blank and positive from the stack with no layer, so the calculation doesn't show which way it moves a threshold.", "threshold_shift_of_all_cells_V": {"mean": -0.118, "standard_error": 0.086, "cells": 127, "mean_from_the_stack_with_no_layer": 0.145}, "r2SCAN": {"vacuum_step_hafnia_less_silica_eV": -1.344, "slab_gap_eV": 4.132, "highest_filled_state_shares": {"O": 0.94, "Si": 0.0, "Hf": 0.04, "Sm": 0.0, "Ga": 0.02}, "lowest_empty_state_shares": {"O": 0.58, "Si": 0.05, "Hf": 0.07, "Sm": 0.01, "Ga": 0.29}, "threshold_shift_V": -0.58, "largest_force_left_eV_per_angstrom": 0.088, "dopants": {"Ga": {"effective_coordination_number": 4.09, "oxygen_bond_angstrom": 1.865, "share_of_its_oxygens_on_Si": 0.52, "share_of_its_oxygens_on_Hf": 0.57}, "Sm": {"effective_coordination_number": 5.61, "oxygen_bond_angstrom": 2.363, "share_of_its_oxygens_on_Si": 0.17, "share_of_its_oxygens_on_Hf": 0.83}}, "Si_O_Si_bridges": 41, "oxygens_on_one_Si": 14, "O_O_bonds": 0}, "structure_from_the_learned_potentials": {"cell_angstrom": [10.5, 10.5, 29.0], "elements": "O O O O O Si O Si O O O O Si O Si O Si O Si O O O O Si O Si Si Si O Si O O O Si O Si Si O Si Si O O Si O O Si O Si O O O O O O O Si Si O O O O Si O O O O O O Si O O Si O O O O Hf O Hf Hf Hf Hf O O O O O O O Hf O O O O O O Hf O Hf Hf O O O O O O Hf O O O O Hf O Hf O O O Hf O Hf O O O O Hf O O O O O Hf Hf Hf O O Hf Hf O O Hf O Hf Hf Hf O Sm O O O O Ga O O O O Ga Sm Ga Ga O O Ga O Ga", "tags": "11101000101010011001111111101001000111111101001000110011101000000100001011211122222121222121112122121111212211212121222222112212221211111211211211111111111111111111", "positions_angstrom": [[5.135, 0.676, 10.997], [2.075, 8.445, 12.622], [6.202, 5.432, 11.762], [7.817, 4.798, 8.123], [3.37, 0.822, 15.608], [1.522, 1.25, 6.372], [5.402, 3.393, 7.866], [4.64, 0.647, 6.503], [5.221, 9.559, 13.215], [2.52, 8.545, 5.552], [4.258, 4.703, 9.937], [1.077, 5.396, 6.853], [4.868, 10.416, 9.542], [9.558, 6.74, 8.084], [8.636, 4.002, 6.966], [9.714, 0.853, 9.486], [6.928, 6.612, 12.609], [3.071, 0.876, 6.258], [10.462, 2.067, 8.725], [5.115, 1.592, 13.594], [6.179, 7.242, 13.959], [7.49, 6.921, 9.499], [3.588, 5.965, 14.562], [9.587, 3.686, 10.721], [8.176, 7.306, 16.405], [1.182, 8.044, 11.318], [4.453, 1.945, 15.047], [1.106, 8.886, 6.269], [9.755, 3.628, 12.341], [4.436, 5.568, 5.871], [0.708, 10.421, 5.809], [0.366, 3.046, 9.97], [4.964, 9.688, 5.869], [10.241, 6.297, 6.664], [1.336, 2.779, 5.766], [6.239, 8.864, 14.315], [4.578, 5.283, 11.454], [8.324, 9.406, 10.087], [3.247, 4.51, 13.915], [9.485, 10.315, 10.709], [3.981, 6.734, 11.828], [9.433, 5.216, 10.269], [2.011, 4.146, 6.399], [0.242, 9.362, 11.06], [1.316, 8.785, 7.896], [4.153, 4.334, 8.35], [2.994, 0.473, 12.62], [5.995, 3.208, 6.342], [0.04, 7.7, 5.886], [4.352, 5.691, 7.492], [2.109, 7.794, 10.004], [8.324, 6.079, 13.222], [7.597, 3.036, 6.236], [9.241, 5.176, 5.997], [3.276, 10.055, 9.575], [4.586, 0.449, 12.547], [7.141, 8.34, 10.184], [9.753, 3.099, 7.708], [5.829, 9.094, 9.589], [5.626, 4.54, 5.477], [3.855, 8.33, 7.791], [4.02, 8.399, 6.161], [4.667, 7.1, 5.425], [5.421, 1.825, 5.737], [1.115, 1.322, 7.917], [5.64, 8.848, 15.841], [2.792, 3.655, 7.752], [5.012, 0.698, 8.087], [2.661, 8.774, 8.813], [3.067, 4.83, 5.357], [4.06, 4.186, 12.53], [8.626, 5.834, 9.052], [4.247, 0.102, 17.86], [2.235, 5.22, 19.909], [2.232, 1.956, 23.642], [3.981, 5.659, 17.969], [3.981, 9.325, 19.454], [10.076, 5.591, 15.088], [7.482, 8.354, 23.215], [2.23, 5.768, 22.12], [0.482, 8.355, 23.218], [0.482, 3.104, 23.217], [7.482, 6.881, 21.827], [5.849, 8.322, 19.044], [0.481, 9.606, 21.633], [0.282, 0.177, 17.879], [0.482, 1.632, 21.827], [5.733, 7.209, 23.641], [0.482, 4.355, 21.634], [9.308, 6.778, 18.017], [9.23, 9.648, 23.588], [7.024, 7.974, 11.75], [3.549, 8.209, 17.597], [0.585, 7.992, 17.926], [9.231, 1.956, 23.641], [9.282, 0.258, 19.978], [3.982, 8.354, 23.218], [7.481, 1.631, 21.827], [5.711, 1.637, 18.307], [5.731, 5.767, 22.119], [8.913, 1.582, 16.14], [9.132, 3.026, 19.716], [5.744, 5.52, 20.041], [0.485, 5.524, 17.983], [2.231, 7.207, 23.643], [7.504, 5.707, 18.14], [5.731, 0.518, 22.117], [9.232, 7.207, 23.642], [5.631, 0.26, 20.009], [3.029, 8.776, 14.811], [3.98, 4.354, 21.636], [0.466, 9.403, 19.409], [7.481, 9.605, 21.631], [2.208, 6.764, 18.328], [3.98, 9.604, 21.634], [7.694, 9.543, 14.34], [2.229, 9.649, 23.591], [2.231, 0.519, 22.118], [0.482, 6.882, 21.828], [9.232, 0.519, 22.116], [5.732, 1.958, 23.642], [5.731, 4.399, 23.593], [0.408, 10.479, 14.363], [9.276, 5.574, 19.953], [7.482, 3.103, 23.218], [3.982, 1.632, 21.828], [7.094, 4.603, 15.484], [3.981, 6.88, 21.831], [7.479, 4.354, 21.634], [2.229, 4.398, 23.594], [7.462, 4.267, 19.502], [9.232, 5.768, 22.118], [7.403, 9.516, 19.558], [3.812, 2.713, 18.342], [5.824, 3.022, 19.762], [9.042, 0.46, 14.436], [4.174, 4.345, 19.502], [9.231, 4.397, 23.591], [2.253, 0.165, 19.772], [9.255, 1.557, 18.254], [5.732, 9.649, 23.59], [0.318, 4.227, 19.517], [10.466, 5.35, 13.211], [3.982, 3.103, 23.218], [7.874, 2.122, 13.968], [5.796, 6.891, 17.335], [8.152, 2.916, 10.563], [1.688, 4.5, 13.533], [7.45, 2.896, 17.83], [0.405, 6.754, 11.869], [7.439, 2.868, 15.849], [9.04, 0.602, 12.114], [7.431, 0.366, 18.126], [5.705, 1.993, 16.121], [8.988, 8.291, 19.297], [3.44, 7.427, 13.474], [2.227, 1.343, 17.735], [8.285, 5.924, 15.174], [3.953, 9.509, 16.244], [2.308, 8.068, 19.84], [3.65, 3.344, 14.985], [8.159, 2.296, 12.242], [0.631, 2.72, 18.243], [2.015, 9.969, 13.769]]}, "structure_after_r2SCAN": {"cell_angstrom": [10.5, 10.5, 29.0], "elements": "O O O O O Si O Si O O O O Si O Si O Si O Si O O O O Si O Si Si Si O Si O O O Si O Si Si O Si Si O O Si O O Si O Si O O O O O O O Si Si O O O O Si O O O O O O Si O O Si O O O O Hf O Hf Hf Hf Hf O O O O O O O Hf O O O O O O Hf O Hf Hf O O O O O O Hf O O O O Hf O Hf O O O Hf O Hf O O O O Hf O O O O O Hf Hf Hf O O Hf Hf O O Hf O Hf Hf Hf O Sm O O O O Ga O O O O Ga Sm Ga Ga O O Ga O Ga", "tags": "11101000101010011001111111101001000111111101001000110011101000000100001011211122222121222121112122121111212211212121222222112212221211111211211211111111111111111111", "positions_angstrom": [[5.236, 0.677, 10.904], [2.063, 8.402, 12.562], [6.206, 5.383, 11.702], [7.817, 4.798, 8.123], [3.41, 0.707, 15.34], [1.522, 1.25, 6.372], [5.402, 3.393, 7.866], [4.64, 0.647, 6.503], [5.366, 9.609, 13.142], [2.52, 8.545, 5.552], [4.238, 4.67, 9.928], [1.077, 5.396, 6.853], [4.876, 10.39, 9.503], [9.558, 6.74, 8.084], [8.636, 4.002, 6.966], [9.698, 0.834, 9.43], [6.93, 6.574, 12.524], [3.071, 0.876, 6.258], [10.462, 2.067, 8.725], [5.122, 1.657, 13.417], [6.18, 7.196, 13.871], [7.468, 6.9, 9.456], [3.575, 5.902, 14.526], [9.563, 3.668, 10.707], [8.156, 7.212, 16.226], [1.182, 7.999, 11.261], [4.468, 1.888, 14.887], [1.106, 8.886, 6.269], [9.719, 3.586, 12.326], [4.436, 5.568, 5.871], [0.708, 10.421, 5.809], [0.357, 3.029, 9.976], [4.964, 9.688, 5.869], [10.241, 6.297, 6.664], [1.336, 2.779, 5.766], [6.339, 8.824, 14.207], [4.583, 5.242, 11.427], [8.308, 9.378, 9.996], [3.231, 4.45, 13.878], [9.488, 10.26, 10.615], [4.0, 6.699, 11.788], [9.42, 5.202, 10.268], [2.011, 4.146, 6.399], [0.24, 9.303, 10.953], [1.316, 8.785, 7.896], [4.153, 4.334, 8.35], [3.084, 0.386, 12.451], [5.995, 3.208, 6.342], [0.04, 7.7, 5.886], [4.352, 5.691, 7.492], [2.141, 7.753, 9.973], [8.337, 6.044, 13.111], [7.597, 3.036, 6.236], [9.241, 5.176, 5.997], [3.279, 10.053, 9.572], [4.674, 0.438, 12.435], [7.122, 8.32, 10.123], [9.753, 3.099, 7.708], [5.8, 9.045, 9.54], [5.626, 4.54, 5.477], [3.855, 8.33, 7.791], [4.02, 8.399, 6.161], [4.667, 7.1, 5.425], [5.421, 1.825, 5.737], [1.115, 1.322, 7.917], [5.746, 8.831, 15.722], [2.792, 3.655, 7.752], [5.012, 0.698, 8.087], [2.661, 8.774, 8.813], [3.067, 4.83, 5.357], [4.053, 4.157, 12.501], [8.626, 5.834, 9.052], [4.263, -0.057, 17.654], [2.237, 5.03, 19.699], [2.24, 1.747, 23.416], [3.945, 5.439, 17.741], [3.978, 9.134, 19.247], [10.05, 5.513, 15.039], [7.49, 8.145, 22.988], [2.239, 5.558, 21.893], [0.49, 8.146, 22.991], [0.49, 2.894, 22.991], [7.49, 6.672, 21.6], [5.845, 8.145, 18.852], [0.489, 9.396, 21.406], [0.229, -0.016, 17.667], [0.491, 1.423, 21.601], [5.741, 7.0, 23.415], [0.49, 4.146, 21.408], [9.342, 6.615, 17.776], [9.238, 9.439, 23.362], [7.029, 7.947, 11.688], [3.568, 8.037, 17.39], [0.616, 7.827, 17.698], [9.239, 1.747, 23.414], [9.28, 0.067, 19.77], [3.991, 8.145, 22.992], [7.489, 1.422, 21.6], [5.719, 1.464, 18.128], [5.739, 5.558, 21.893], [8.957, 1.485, 15.969], [9.127, 2.847, 19.538], [5.753, 5.34, 19.789], [0.507, 5.349, 17.769], [2.24, 6.998, 23.417], [7.58, 5.499, 17.893], [5.739, 0.309, 21.89], [9.24, 6.998, 23.416], [5.636, 0.076, 19.79], [3.1, 8.697, 14.684], [3.988, 4.144, 21.41], [0.465, 9.22, 19.188], [7.489, 9.395, 21.405], [2.22, 6.576, 18.11], [3.988, 9.394, 21.407], [7.843, 9.389, 14.21], [2.237, 9.44, 23.365], [2.239, 0.309, 21.891], [0.49, 6.673, 21.602], [9.24, 0.31, 21.89], [5.74, 1.749, 23.415], [5.739, 4.19, 23.367], [0.516, 10.479, 14.255], [9.294, 5.402, 19.732], [7.49, 2.894, 22.991], [3.99, 1.422, 21.602], [7.058, 4.48, 15.29], [3.989, 6.671, 21.604], [7.488, 4.145, 21.408], [2.237, 4.189, 23.368], [7.474, 4.092, 19.283], [9.24, 5.559, 21.892], [7.405, 9.326, 19.333], [3.82, 2.531, 18.157], [5.839, 2.842, 19.568], [9.127, 0.365, 14.299], [4.173, 4.156, 19.287], [9.239, 4.188, 23.364], [2.247, -0.04, 19.534], [9.243, 1.391, 18.079], [5.74, 9.44, 23.364], [0.317, 4.059, 19.3], [10.464, 5.306, 13.163], [3.99, 2.894, 22.992], [7.845, 1.981, 13.86], [5.795, 6.683, 17.068], [8.141, 2.893, 10.503], [1.674, 4.446, 13.491], [7.451, 2.735, 17.631], [0.412, 6.705, 11.814], [7.444, 2.744, 15.676], [9.058, 0.54, 12.022], [7.431, 0.195, 17.917], [5.71, 1.871, 15.954], [8.998, 8.112, 19.061], [3.403, 7.341, 13.405], [2.186, 1.186, 17.414], [8.246, 5.812, 15.033], [4.041, 9.382, 16.097], [2.331, 7.856, 19.634], [3.621, 3.266, 14.93], [8.126, 2.202, 12.147], [0.576, 2.567, 18.015], [2.128, 9.96, 13.672]]}, "notes_on_the_results": {"known_limit": "Where our DFT code holds a lanthanide's 4f shell in the core, it uses pslibrary's PAW files with an added f projector. That projector was set by agreement with VASP, so a repeat in VASP isn't wholly independent. "}, "run_times": ["melt and quench of 2 cells with the learned potential PET-MAD, 64 runs (164 atoms): 2,119 to 5,181 s each on 4 vCPUs (AMD EPYC, Intel Xeon).", "r²SCAN relaxation in our DFT code, 128 runs (164 atoms): 123 to 855 s each on 16 vCPUs (AMD EPYC, Intel Xeon).", "HSE06 single point in our DFT code, 4 runs (164 atoms): 440 to 937 s each on 16 vCPUs (AMD EPYC, Intel Xeon)."]}